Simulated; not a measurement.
{"material": "amorphous SiO₂/largely crystalline HfO₂ with an oxide layer of 50% Ca and 50% Nb, at 3.6×10¹⁴ cations/cm²", "family": "thinner and thicker dipole layers between amorphous silica and largely crystalline hafnia", "design": {"dopant": "Ca", "codopant": "Nb", "share": 50, "cations": 4}, "added_cations_1e14_per_cm2": {"Ca": 1.81, "Nb": 1.81}, "method": "Learned potentials made this structure. NEP89 quenched the two films, and PET-MAD relaxed them, and then, with every mass set to 25 u, melted the middle of the stack at 5000 K, held it at 3200 K for 4.5 ps, cooled it to 1400 K in 9 ps and then to 100 K, and relaxed it. r²SCAN at 500 eV (PAW, Γ point, dipole correction) then relaxed it for up to 12 steps, towards 0.12 eV/Å. Atoms tagged 0 stayed where the potentials put them, and those tagged 2 moved as one body. The undoped stacks' and crystalline oxides' values were calculated beforehand in the DFT code, with the same PAW files. A threshold shift is the vacuum step of a blank, which is the same stack with a layer of HfO₂, less this stack's. The blank's layer has as many cations as this one. What HSE06 adds to the blank is taken from a blank with eight. No cell was tested for whether bonds still join the silica to the hafnia.", "check_against_measurements": "At this dose the method failed its check. With La, Al and Y, mean shifts from the blank were 0.165 V off, where predicting no shift gives 0.166, though the three came out in the measured order. From the stack with no layer, which wasn't the check's zero, they were 0.05 V off. The measured values were interpolated or scaled from other doses, and the other elements and quantities are unchecked at this one. No measured shift was compared for Ca. No measured shift was compared for Nb.", "limits": "There is no silicon channel, gate metal or fixed charge, and the layer was put at the interface by hand. The potentials have no explicit long-range electrostatics. PET-MAD's energies favour large dipoles more than r²SCAN's do, so it probably exaggerates differences between layers. The slab's free faces can set its gap. The melt's height is fixed by an assumed volume for each oxide, which the added thickness mostly repeats.", "note": "This is one small glass. Its step scatters from glass to glass by 0.6 to 1.2 V, depending on the layer, so only the mean of many is a prediction. A state's shares are as the DFT code divides it among the atoms, and another division would give other shares.", "zero_of_the_shifts": "The blank only adds HfO₂ to HfO₂, which should shift nothing, yet its vacuum step lies 0.21 ± 0.05 V from that of the stack with no layer, for an unknown cause. So the zero of these shifts is unsure by about that much, and those from the blank were mostly more negative than the measured ones.", "threshold_shift_of_all_cells_V": {"mean": -0.224, "standard_error": 0.067, "cells": 128, "mean_from_the_stack_with_no_layer": -0.011}, "r2SCAN": {"vacuum_step_hafnia_less_silica_eV": -1.748, "slab_gap_eV": 2.643, "highest_filled_state_shares": {"Si": 0.03, "O": 0.94, "Hf": 0.01, "Nb": 0.01, "Ca": 0.02}, "lowest_empty_state_shares": {"Si": 0.01, "O": 0.32, "Hf": 0.05, "Nb": 0.61, "Ca": 0.0}, "threshold_shift_V": 0.392, "largest_force_left_eV_per_angstrom": 0.06, "dopants": {"Ca": {"effective_coordination_number": 4.72, "oxygen_bond_angstrom": 2.41, "share_of_its_oxygens_on_Si": 0.8, "share_of_its_oxygens_on_Hf": 0.3}, "Nb": {"effective_coordination_number": 5.07, "oxygen_bond_angstrom": 1.951, "share_of_its_oxygens_on_Si": 0.45, "share_of_its_oxygens_on_Hf": 0.45}}, "Si_O_Si_bridges": 41, "oxygens_on_one_Si": 14, "O_O_bonds": 0}, "structure_from_the_learned_potentials": {"cell_angstrom": [10.5, 10.5, 28.0], "elements": "Si Si O O O O Si Si O Si Si Si O O Si O O O O O Si Si Si O Si Si O O Si Si O Si O O O O O Si Si O O O O O O O O O O O Si O Si O O O Si O O O Si O O O O O O O O Si Si O O O O O O O O Hf Hf O Hf Hf O O Hf O O Hf Hf O O O Hf O O O O O O O Hf O O Hf Hf Hf Hf O O Hf Hf O O O Hf Hf O O O O O O Hf O O Hf Hf O O O O Hf O O Hf O O O Hf O Hf O O Nb O O Nb O Ca O O O Ca", "tags": "01010001011101111101010101100000111011110001101110110101101000011001101012222211222222211221121212121111111222211221222111212212121221111122111111111111111", "positions_angstrom": [[0.085, 1.847, 6.36], [1.112, 8.274, 9.446], [5.733, 1.923, 9.022], [3.303, 1.976, 12.091], [9.48, 2.924, 5.728], [9.494, 8.159, 6.3], [8.336, 3.964, 6.355], [3.199, 7.704, 14.26], [6.788, 7.422, 6.07], [3.451, 3.461, 11.503], [7.019, 1.796, 10.019], [6.575, 2.148, 14.964], [6.843, 3.628, 5.781], [3.971, 7.696, 12.743], [4.519, 8.579, 11.465], [7.515, 4.89, 12.569], [7.93, 7.417, 13.73], [8.381, 9.91, 12.762], [8.656, 5.58, 6.251], [6.072, 8.794, 12.027], [0.212, 9.227, 6.651], [0.8, 3.278, 12.14], [4.4, 2.756, 8.627], [1.048, 3.158, 13.737], [8.275, 7.118, 6.731], [8.783, 7.222, 9.821], [1.384, 9.33, 10.644], [4.267, 8.167, 5.288], [3.259, 9.254, 6.038], [3.869, 7.798, 8.407], [1.657, 8.867, 5.927], [5.261, 3.991, 6.042], [4.665, 4.357, 12.213], [8.369, 5.832, 10.525], [3.895, 9.006, 15.082], [4.216, 2.88, 5.417], [3.797, 10.001, 11.426], [8.476, 0.251, 14.175], [7.734, 5.886, 13.967], [3.751, 3.418, 9.912], [1.594, 2.156, 5.81], [10.28, 0.24, 6.164], [2.362, 7.375, 8.835], [4.602, 7.974, 9.911], [1.404, 10.304, 13.234], [8.092, 7.309, 8.352], [8.404, 1.467, 9.252], [6.32, 2.784, 13.494], [7.336, 3.206, 10.827], [3.715, 9.208, 7.609], [8.586, 4.31, 11.112], [8.247, 8.568, 10.578], [5.203, 6.975, 5.967], [9.766, 4.037, 12.335], [8.313, 3.641, 7.936], [5.235, 2.658, 15.757], [7.401, 9.578, 11.504], [0.012, 2.103, 7.961], [10.41, 7.25, 9.864], [4.516, 6.73, 7.407], [3.172, 1.799, 6.088], [5.078, 5.465, 5.342], [3.427, 1.845, 7.698], [2.005, 4.227, 11.586], [9.727, 3.725, 10.014], [3.462, 0.288, 5.531], [4.916, 3.97, 7.654], [5.212, 0.557, 17.108], [6.829, 0.478, 10.939], [9.313, 2.744, 8.829], [5.992, 4.3, 13.103], [0.502, 9.185, 8.269], [3.191, 4.066, 17.09], [4.275, 4.199, 20.899], [1.798, 2.443, 22.657], [4.607, 5.948, 22.711], [9.857, 2.441, 22.711], [1.798, 5.946, 22.657], [7.989, 0.623, 17.212], [9.22, 6.046, 17.147], [3.164, 9.445, 21.184], [7.047, 9.447, 22.655], [5.752, 7.694, 22.285], [0.501, 4.191, 22.286], [4.275, 0.696, 20.9], [1.747, 7.696, 20.698], [0.5, 7.692, 22.285], [1.637, 7.617, 14.135], [6.879, 0.544, 14.614], [0.503, 0.692, 22.286], [8.415, 9.444, 21.184], [9.36, 1.536, 13.907], [5.3, 7.78, 16.929], [9.527, 0.693, 20.899], [9.782, 3.399, 14.538], [6.997, 7.692, 20.698], [2.839, 9.532, 18.964], [1.798, 9.444, 22.657], [9.105, 9.661, 15.192], [7.049, 5.947, 22.658], [0.777, 1.849, 11.361], [5.606, 5.704, 18.248], [6.837, 4.202, 18.7], [0.355, 2.537, 18.795], [8.05, 2.376, 19.113], [1.335, 7.626, 18.571], [1.642, 4.126, 18.561], [3.164, 5.948, 21.184], [5.75, 0.694, 22.286], [4.606, 9.444, 22.711], [7.045, 2.444, 22.656], [4.023, 9.381, 17.224], [9.344, 9.457, 17.29], [9.858, 5.942, 22.709], [1.747, 4.195, 20.701], [2.712, 7.702, 17.166], [8.414, 2.442, 21.185], [8.415, 5.943, 21.183], [4.604, 2.448, 22.712], [8.073, 9.357, 19.007], [2.923, 2.39, 19.024], [2.781, 0.842, 16.998], [9.525, 4.19, 20.9], [0.311, 9.408, 18.825], [3.164, 2.447, 21.184], [6.997, 0.694, 20.699], [10.496, 0.677, 17.102], [5.75, 4.196, 22.287], [9.254, 2.317, 17.421], [6.995, 4.196, 20.701], [8.288, 4.256, 17.419], [1.747, 0.697, 20.699], [9.526, 7.694, 20.897], [6.67, 7.668, 18.533], [8.929, 5.354, 14.959], [2.828, 5.905, 18.994], [6.636, 0.578, 18.628], [0.038, 3.56, 16.356], [4.276, 7.696, 20.897], [9.857, 9.442, 22.71], [1.416, 0.674, 18.581], [10.466, 7.713, 16.986], [3.96, 6.121, 17.012], [5.524, 9.351, 18.836], [3.791, 6.387, 15.079], [4.084, 2.239, 17.261], [0.329, 5.695, 18.404], [8.104, 6.082, 19.051], [2.065, 0.38, 11.739], [6.198, 5.367, 14.375], [6.117, 8.574, 14.54], [5.551, 2.572, 18.524], [7.949, 2.718, 15.599], [7.956, 7.654, 16.97], [10.31, 8.461, 13.584]]}, "structure_after_r2SCAN": {"cell_angstrom": [10.5, 10.5, 28.0], "elements": "Si Si O O O O Si Si O Si Si Si O O Si O O O O O Si Si Si O Si Si O O Si Si O Si O O O O O Si Si O O O O O O O O O O O Si O Si O O O Si O O O Si O O O O O O O O Si Si O O O O O O O O Hf Hf O Hf Hf O O Hf O O Hf Hf O O O Hf O O O O O O O Hf O O Hf Hf Hf Hf O O Hf Hf O O O Hf Hf O O O O O O Hf O O Hf Hf O O O O Hf O O Hf O O O Hf O Hf O O Nb O O Nb O Ca O O O Ca", "tags": "01010001011101111101010101100000111011110001101110110101101000011001101012222211222222211221121212121111111222211221222111212212121221111122111111111111111", "positions_angstrom": [[0.085, 1.847, 6.36], [1.055, 8.201, 9.42], [5.733, 1.923, 9.022], [3.191, 1.806, 12.013], [9.48, 2.924, 5.728], [9.494, 8.159, 6.3], [8.336, 3.964, 6.355], [2.958, 7.238, 14.004], [6.788, 7.422, 6.07], [3.295, 3.31, 11.465], [7.02, 1.667, 9.963], [6.235, 1.821, 14.846], [6.843, 3.628, 5.781], [3.98, 7.351, 12.639], [4.462, 8.391, 11.452], [7.33, 4.677, 12.54], [7.772, 7.153, 13.666], [8.308, 9.802, 12.657], [8.656, 5.58, 6.251], [6.001, 8.664, 12.015], [0.212, 9.227, 6.651], [0.651, 3.074, 12.208], [4.4, 2.756, 8.627], [0.885, 2.954, 13.819], [8.275, 7.118, 6.731], [8.758, 7.072, 9.809], [1.235, 9.189, 10.693], [4.267, 8.167, 5.288], [3.259, 9.254, 6.038], [3.869, 7.798, 8.407], [1.657, 8.867, 5.927], [5.261, 3.991, 6.042], [4.477, 4.229, 12.179], [8.33, 5.702, 10.556], [3.55, 8.502, 14.934], [4.216, 2.88, 5.417], [3.67, 9.767, 11.531], [8.24, -0.039, 14.151], [7.545, 5.64, 13.935], [3.649, 3.356, 9.888], [1.594, 2.156, 5.81], [10.28, 0.24, 6.164], [2.362, 7.375, 8.835], [4.623, 7.906, 9.881], [1.334, 10.127, 13.312], [8.092, 7.309, 8.352], [8.411, 1.431, 9.188], [6.03, 2.574, 13.427], [7.302, 3.025, 10.846], [3.715, 9.208, 7.609], [8.494, 4.161, 11.148], [8.225, 8.379, 10.614], [5.203, 6.975, 5.967], [9.597, 3.797, 12.419], [8.313, 3.641, 7.936], [4.894, 2.207, 15.691], [7.32, 9.419, 11.433], [0.012, 2.103, 7.961], [10.382, 7.118, 9.773], [4.516, 6.73, 7.407], [3.172, 1.799, 6.088], [5.078, 5.465, 5.342], [3.427, 1.845, 7.698], [1.832, 4.025, 11.622], [9.701, 3.643, 10.08], [3.462, 0.288, 5.531], [4.916, 3.97, 7.654], [4.665, 0.014, 16.887], [6.782, 0.276, 10.76], [9.313, 2.744, 8.829], [5.789, 4.11, 13.066], [0.502, 9.185, 8.269], [2.653, 3.495, 16.863], [3.589, 3.639, 20.728], [1.112, 1.884, 22.486], [3.921, 5.388, 22.539], [9.171, 1.881, 22.54], [1.112, 5.386, 22.486], [7.431, 0.119, 17.05], [8.662, 5.558, 17.102], [2.478, 8.885, 21.012], [6.361, 8.887, 22.484], [5.066, 7.134, 22.114], [-0.185, 3.631, 22.115], [3.589, 0.136, 20.729], [1.061, 7.136, 20.527], [-0.186, 7.132, 22.114], [1.433, 7.22, 13.627], [6.607, 0.252, 14.415], [-0.183, 0.132, 22.115], [7.729, 8.884, 21.012], [9.268, 1.177, 14.083], [4.704, 7.209, 16.821], [8.841, 0.133, 20.728], [9.602, 3.066, 14.587], [6.311, 7.132, 20.527], [2.214, 8.942, 18.784], [1.112, 8.884, 22.486], [8.714, 9.242, 15.092], [6.363, 5.387, 22.487], [0.612, 1.638, 11.46], [5.001, 5.103, 18.019], [6.228, 3.653, 18.523], [-0.266, 1.97, 18.741], [7.402, 1.804, 18.944], [0.79, 7.11, 18.392], [0.981, 3.576, 18.297], [2.478, 5.388, 21.013], [5.064, 0.135, 22.115], [3.92, 8.885, 22.539], [6.359, 1.884, 22.484], [3.462, 8.841, 17.046], [8.784, 8.938, 17.164], [9.172, 5.382, 22.537], [1.061, 3.635, 20.529], [2.126, 7.163, 16.919], [7.728, 1.882, 21.014], [7.728, 5.383, 21.012], [3.918, 1.888, 22.541], [7.435, 8.826, 18.844], [2.298, 1.856, 18.818], [2.238, 0.307, 16.829], [8.839, 3.631, 20.729], [-0.293, 8.889, 18.674], [2.478, 1.887, 21.012], [6.311, 0.134, 20.528], [9.945, 0.185, 16.966], [5.063, 3.636, 22.116], [8.697, 1.796, 17.346], [6.309, 3.636, 20.53], [7.796, 3.731, 17.376], [1.061, 0.137, 20.528], [8.84, 7.134, 20.725], [6.053, 7.132, 18.367], [8.634, 4.983, 14.969], [2.212, 5.346, 18.77], [6.033, 0.037, 18.443], [-0.283, 3.193, 16.488], [3.59, 7.137, 20.726], [9.171, 8.882, 22.539], [0.85, 0.146, 18.414], [9.905, 7.196, 16.847], [3.384, 5.578, 16.781], [4.9, 8.827, 18.663], [3.359, 5.864, 14.841], [3.54, 1.717, 17.071], [-0.285, 5.227, 18.378], [7.432, 5.556, 18.906], [1.948, 0.189, 11.791], [5.991, 5.167, 14.339], [5.855, 8.232, 14.427], [4.92, 2.006, 18.408], [7.624, 2.344, 15.487], [7.374, 7.167, 16.817], [10.181, 8.322, 13.367]]}, "run_times": ["melt and quench of 2 cells with the learned potential PET-MAD, 64 runs (155 atoms): 2,238 to 5,243 s each on 4 vCPUs (AMD EPYC, Intel Xeon).", "r²SCAN relaxation, 128 runs (155 atoms): 98 to 640 s each on 16 vCPUs (AMD EPYC, Intel Xeon).", "HSE06 single point, 4 runs (155 atoms): 400 to 647 s each on 16 vCPUs (AMD EPYC)."]}